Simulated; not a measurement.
{"formula": "IrSn2", "space_group": "Fm-3m", "property": "relaxed structure and ground state", "method": {"name": "r²SCAN0", "program": "dft", "in_general": "The crystal is relaxed with density functional theory in a plane-wave PAW code, using r²SCAN0, a hybrid of r²SCAN with a quarter of exact exchange, with spin. DFT starts from a learned potential's guess (PET-MAD or PET-OMat) where that lies near the starting structure, and from the starting structure too where the guess goes far. A few collinear magnetic orders are tried wherever a moment survives, and the relaxation keeps the starting symmetry unless such an order lowers it. All this is at 0 K, for perfectly ordered crystals, without zero-point energy, spin–orbit coupling, a Hubbard U or long-range dispersion forces. Here r²SCAN relaxes each crystal first and searches its magnetic orders. r²SCAN0 then relaxes it again on a coarser k-mesh, and its energy is corrected to the usual mesh by the change that r²SCAN shows between the two. In HSE06, where we tested it, that leaves an error of about 2 meV per atom in an insulator, and up to 20 in a metal. Where both functionals give a crystal no moments and a gap of over 0.15 eV, and r²SCAN shows that the coarser mesh displaces its structure, that is corrected in the same way."}, "notes": ["r²SCAN0 began from r²SCAN's result, and ran on a coarser k-mesh. Its energy is corrected to the usual mesh by the change that r²SCAN shows between the two, which in a metal leaves it uncertain by 5 to 20 meV per atom."], "values": {"volume_Å3_per_atom": 20.92, "density_g_per_cm3": 11.37, "formation_energy_eV_per_atom": -0.408, "band_gap_eV": 0.0, "magnetic_order": "none"}, "structure": {"cell": {"a": 6.308}, "sites": [["Ir", "4a", 0, 0, 0], ["Sn", "8c", 0.25, 0.25, 0.25]], "relaxed_in": "r²SCAN0", "starting_structure": "a measured one from the Crystallography Open Database", "before_relaxation": {"space_group": "Fm-3m", "cell": {"a": 6.338}, "sites": [["Ir", "4a", 0, 0, 0], ["Sn", "8c", 0.25, 0.25, 0.25]]}}, "measured": ["Measured at an unlisted temperature: a = 6.338 Å (Wyckoff, Crystal Structures, volume 1, 1963; COD 9009019). The relaxed volume is 1.4% smaller."], "notes_on_the_results": {"notes": ["Relaxed IrSn₂: space group Fm-3m, 3 atoms in the primitive cell, 20.92 Å³ per atom, 11.37 g/cm³", "Neighbours: Ir has 8 Sn at 2.73 Å [cube]. Sn has 4 Ir at 2.73 Å and 6 Sn at 3.15 Å.", "Formation energy: −0.408 eV per atom, from fcc Ir (space group Fm-3m) and grey Sn (space group Fd-3m).", "Magnetism: no moments. No lower state with moments came from a search in r²SCAN, or from a start with high spins in r²SCAN0.", "r²SCAN had relaxed the crystal to 21.51 Å³ per atom.", "Band gap (r²SCAN0): none, so it is a metal."]}, "run_times": {"this_calculation": ["r²SCAN single point, 6 runs (3 atoms): from 4 s (5×5×5 k-mesh, spin-polarised) to 11 s (8×8×8 k-mesh, spin-polarised, light settings) on 4 vCPUs (Intel Xeon), summing to 38 s.", "r²SCAN relaxation, 2 runs (3 atoms): 5 s (8×8×8 k-mesh, 4 steps) and 20 s (15×15×15 k-mesh, 5 steps) on 4 vCPUs (Intel Xeon).", "r²SCAN0 single point, 3 runs (3 atoms, 7×7×7 k-mesh): from 17 s to 76 s (spin-polarised) on 16 vCPUs, summing to 2.0 min.", "r²SCAN0 relaxation (3 atoms, 7×7×7 k-mesh, 5 steps): 39 s on 16 vCPUs (AMD EPYC).", "Together these used 47 vCPU-minutes."]}}